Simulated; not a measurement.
{"step": "CO* → C* + O*", "face": "Al₃Ta(110)", "about": "Part of a network of reactions for the thermal atomic layer deposition of Al3Ta on itself. The slab was cut from the crystal at rev-vdW-DF2's lattice (a = 3.846, c = 8.550 Å), and is 8.1 Å thick, with its lowest 57% of atoms held and Al outermost. In rev-vdW-DF2 it had the lowest surface energy of 23 endings of 9 low-index faces that aren't polar, each in its smallest cell, at chemical potentials midway between those of the film's equilibria with its two neighbouring solids. In rev-vdW-DF2's tests of this slab with Cl, CO and an adatom, a finer k-mesh than the energies' moved an energy of adsorption by up to 0.01 eV (0.7%), a wider cell (where the site was the same) by 0.01 eV (0.6%), and more held layers by 0.04 eV (2.3%), where the percentages are of those energies' mean size.", "method": "Plane-wave PAW DFT in our DFT code. rev-vdW-DF2 made the structures and vibrations, from starts that learned potentials proposed, and r²SCAN+rVV10, optB88-vdW and RPBE are single points on those structures. optB88-vdW is close kin to rev-vdW-DF2, so their agreement shows little, and RPBE has no dispersion, so it binds large fragments too weakly. A star marks what is adsorbed. Each fragment is alone in its cell on a clean face, where a film that grows is crowded and rough. Energies are electronic, with no zero-point energy unless they say so. The slab is Al66Ta18, with its lowest 48 atoms held, in a cell of 1.40 nm² by 22.5 Å, with a dipole correction. Its k-mesh is 2×2 shifted for structures and 3×3 for energies, which are extrapolated from a Gaussian smearing of 0.2 eV. Each energy had a search for lower electronic states. rev-vdW-DF2's also tested for a magnet, and the other methods have spin only where it found one. Wavenumbers are with the slab held still, so by the reduced mass the stretch of a bond to one of its atoms is too low, by up to about half where that atom is much the lighter. Reactants and products are each at their lowest found, and apart, from runs that aren't among those timed here. Free molecules and solids were relaxed in rev-vdW-DF2 too, in cells and meshes of their own, and each method has one cutoff for them and the slab. Atoms count as bonded within 1.22 times the sum of their covalent radii plus 0.1 Å, and hollows of different stacking aren't told apart.", "search": "The learned potential PET-MAD began 18 scans and 40 guesses with the bonds half made, and refined the lowest, which it also tried at 24 other places. Another learned potential climbed from 32 copies of the lowest tops. DFT tried 2 of the lowest paths, and a lower one may exist. Moves between sites and conformers are taken to be faster than the step. One calculator jumped between all these structures, which is the likely cause of any warning on its trajectory's energy.", "known_errors": ["Against 15 barriers of small molecules on Ru, Rh, Ir and NiAl, derived from measurements (three are those of functionals that match molecular beams, one of them RPBE), the mean absolute error was 0.41 eV (46% of the mean size) in rev-vdW-DF2, 0.50 (55%) in r²SCAN+rVV10, 0.35 (39%) in optB88-vdW and 0.16 (18%) in RPBE. On average rev-vdW-DF2 put the 7 from the gas 0.56 eV (77%) too low, the 5 splittings on the surface 0.29 eV (31%) too low and the 3 recombinations 0.28 eV (22%) too high. In rev-vdW-DF2, 29 differences between them of over 0.2 eV (0.87 on average) were 58% off, and 86% had the right sign. So rev-vdW-DF2 missed our pass mark (0.2 eV and 25%, with differences under 50% off and 85% right in sign). RPBE met it. Trends between faces are barely tested. No measured case had a halogen, a precursor or a large ligand, or was on Mo or a silicide.", "A random 162 steps were searched again on PET-MAD alone, about three times as hard and from another seed. In rev-vdW-DF2 its top was over 0.1 eV lower (about 14% of a typical barrier) in 24, and that much higher in 11. Only 10 of the lower ones were converged saddles that lead to the products, and those were at most 0.5 eV lower.", "As a test of the program alone, VASP made r²SCAN+rVV10 single points on the same structures for 1099 steps of smaller fragments without spin. Its barriers differed from our DFT code's by a mean 0.004 eV (0.6% of their mean size), and by at most 0.03."], "outcome": "The top is a saddle that was converged on DFT's forces, with a negative curvature along its mode. DFT relaxations from its two sides gave the structures before and after it. Those could stop at 0.05 eV/Å, so either may be a shelf and no true minimum.", "top_above_the_reactants_eV": {"rev-vdW-DF2": 0.78, "r²SCAN+rVV10": 0.84, "optB88-vdW": 0.67, "RPBE": 1.1, "range": "0.43 eV, 51% of their mean size (0.17 eV without RPBE)"}, "top_above_the_free_molecule_eV": {"rev-vdW-DF2": -0.18, "r²SCAN+rVV10": -0.1, "optB88-vdW": -0.24, "RPBE": 0.59, "range": "0.83 eV, 299% of their mean size (0.14 eV without RPBE)", "signs": "differ, but only by RPBE's"}, "reaction_energy_eV": {"rev-vdW-DF2": -0.78, "r²SCAN+rVV10": -0.87, "optB88-vdW": -0.95, "RPBE": -0.39, "range": "0.56 eV, 75% of their mean size (0.17 eV without RPBE)", "signs": "agree"}, "rates": {"about": "By transition-state theory, at kT/h over the highest in free energy of the top and the two sides, with no tunnelling, diffusion or count of equivalent paths. Where two fragments meet, a constant is per site, and is to be multiplied by both coverages. The adsorbate's atoms vibrate harmonically on a rigid slab, with imaginary modes and those under 50 cm⁻¹ raised to that, which understates the entropy of what is loosely bound.", "°C": [200, 300, 400], "forward": {"rev-vdW-DF2_zero_point_change_to_the_top_eV": -0.06, "rev-vdW-DF2_prefactor_over_the_top_at_300_°C_per_s": "6.7e+11", "log10_rate_constant_per_s": {"rev-vdW-DF2": [4.2, 5.5, 6.5], "r²SCAN+rVV10": [3.4, 4.9, 5.9], "optB88-vdW": [5.3, 6.5, 7.3], "RPBE": [0.7, 2.7, 4.0], "range": [4.6, 3.8, 3.3], "range_without_RPBE": [1.9, 1.6, 1.4]}}, "backward": {"rev-vdW-DF2_zero_point_change_to_the_top_eV": -0.04, "rev-vdW-DF2_prefactor_over_the_top_at_300_°C_per_s": "8.8e+12", "log10_rate_constant_per_s": {"rev-vdW-DF2": [-3.3, -0.4, 1.6], "r²SCAN+rVV10": [-5.0, -1.8, 0.4], "optB88-vdW": [-3.9, -0.9, 1.2], "RPBE": [-2.6, 0.2, 2.1], "range": [2.4, 2.0, 1.7], "range_without_RPBE": [1.7, 1.4, 1.2]}}, "from_the_gas": {"about": "Of an ideal gas that is trapped at every collision, and then either leaves or takes this step, on 15 sites a nm².", "collisions_per_site_and_s_at_10_Pa": [15000.0, 14000.0, 13000.0], "log10_chance_per_collision": {"rev-vdW-DF2": [-2.1, -2.4, -2.6], "r²SCAN+rVV10": [-3.1, -3.2, -3.2], "optB88-vdW": [-1.5, -1.9, -2.2], "RPBE": [-10.4, -9.2, -8.4], "range": [8.9, 7.3, 6.2], "range_without_RPBE": [1.6, 1.3, 1.0]}}}, "in_rev-vdW-DF2": {"apart": {"CO*": "C to 1 Ta", "C*": "C to 3 Al and 1 Ta", "O*": "O to 2 Al and 1 Ta"}, "along_the_path": {"before": {"eV_against_the_top_on_the_structures_mesh": -0.5, "parting_C1–O2_Å": 1.29, "bonded": "C to 3 Al and 1 Ta; O to 1 Al"}, "top": {"eV_against_the_top_on_the_structures_mesh": 0.0, "parting_C1–O2_Å": 1.84, "bonded": "C to 3 Al and 1 Ta; O to 2 Al"}, "after": {"eV_against_the_top_on_the_structures_mesh": -1.75, "parting_C1–O2_Å": 3.19, "bonded": "C to 3 Al and 1 Ta; O to 2 Al and 1 Ta"}}, "at_the_top": {"bonds_to_the_slab_Å": {"C1–Al(s)": [1.98, 2.02, 2.37], "C1–Ta(s)": [2.06], "O2–Al(s)": [1.81, 1.89]}, "bader_charge_e": -3.12, "bader_charges_e": {"C1": -1.71, "O2": -1.41}, "work_function_eV": {"clean": 4.01, "with_it": 4.2}, "d_band_centre_of_the_bonded_atoms_when_clean_eV": 0.47, "largest_move_of_a_slab_atom_Å": 0.35, "wavenumbers_cm-1": "431i 289 430 459 500 546", "structure_Å": "C1 0.00 0.00 0.17; O2 -0.90 -1.36 1.02; Ta(s) 1.54 -0.16 -1.19; Al(s) -1.30 0.01 -1.32; Al(s) 0.21 2.01 0.21; Al(s) 0.33 -2.35 0.13; Al(s) -2.40 -2.08 0.13"}}, "notes": ["No barrier was sought between the gas and its adsorbed state."], "run_times": ["a search for a fragment's poses with the learned potential PET-MAD (86 atoms): 148 s on 16 vCPUs (AMD EPYC).", "a search for a step's saddles with the learned potential PET-MAD (86 atoms): 483 s on 16 vCPUs (AMD EPYC).", "rev-vdW-DF2 search for a saddle and its ends in our DFT code, with the learned potential PET-MAD choosing the steps (86 atoms): 613 s on 16 vCPUs (AMD EPYC).", "rev-vdW-DF2 relaxation of a slab in our DFT code (84 atoms): 35 s on 16 vCPUs (AMD EPYC).", "rev-vdW-DF2 single point on a slab in our DFT code, with a search for lower electronic states, 3 runs (84 to 86 atoms): 15 to 234 s each on 16 vCPUs (AMD EPYC).", "r²SCAN+rVV10 single point on a slab in our DFT code, with a search for lower electronic states, 2 runs (84 to 86 atoms): 89 to 195 s each on 16 vCPUs (AMD EPYC).", "optB88-vdW single point on a slab in our DFT code, with a search for lower electronic states, 2 runs (84 to 86 atoms): 43 to 63 s each on 16 vCPUs (AMD EPYC, Intel Xeon).", "RPBE single point on a slab in our DFT code, with a search for lower electronic states, 2 runs (84 to 86 atoms): 25 to 44 s each on 16 vCPUs (AMD EPYC).", "searches for saddles and their ends with a learned potential, and not DFT (86 atoms): 19 s on one shared H100.", "rev-vdW-DF2 force constants of an adsorbate by finite differences in our DFT code (86 atoms): 281 s on 16 vCPUs (Intel Xeon)."]}